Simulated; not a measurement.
{"formula": "FrZnAmTe3", "space_group": "Cmcm", "property": "electric field gradients and quadrupole couplings", "method": {"name": "r²SCAN+rVV10", "program": "dft", "known_error": "In our tests on 74 crystals, none a known magnet or with a U, 83 quadrupole couplings lay typically 10% from the measured ones, but small ones can be far off, and in four salts with nearly degenerate d orbitals Fe's Mössbauer splittings were mostly 1.6 to 3 times too large."}, "notes": ["The gradients are for atoms at rest. Vzz is the tensor's principal value of largest size. A coupling is the size of eQVzz/h, for the isotope's tabulated quadrupole moment Q (Stone, IAEA, INDC(NDS)-0833, 2021). A site's number counts its element's sites in the structure's order.", "Spin–orbit coupling is left out, which can move the gradients at and beside Am and Te. In our tests it moved some heavy elements' by next to nothing, and Bi's in Bi₂Se₃ by over half.", "We haven't compared a gradient at Fr with measurement, so the known error doesn't cover it.", "The gradients are those of the magnetic state, whose order, uneven filling of the orbitals or slight distortion can give a site a gradient or an asymmetry that the structure's symmetry forbids. Where it makes a site's atoms differ, the largest is given. An NQR line leaves out the hyperfine field of that order, which would split it.", "The remaining notes are on the crystal's structure and ground state.", "Nearly all the compounds of Am and Fr from which the hull is built are copies of like elements' compounds, so a missing competing phase is likelier than usual.", "A partly filled 5f shell has several states in r²SCAN, and a calculation can end in one that is up to 0.1 eV per atom above the lowest, with another gap and another ranking of the magnetic orders. In our tests, r²SCAN's volumes for metals with moments on americium ran from 4 to 15% too large. In our tests against measurement, r²SCAN bound trivalent americium too weakly, by about 0.8 eV for each Am atom, and tetravalent by 0.4. So it can make americium divalent where it really isn't.", "The ground state's moments on americium are the spins alone, without the orbital moments that spin–orbit coupling brings. In trivalent americium, the usual kind, the orbital moment cancels the spin, so americium may really have no moment.", "DFT can miss strong correlation in the 5f bands of americium, so the real states at the Fermi level may be quite different.", "r²SCAN+rVV10 can give a metal moments that are too large, or that the real one lacks, and can choose the wrong order."], "caution": "Some of these results are doubtful; see the notes after them.", "structure": {"cell": {"a": 4.454, "b": 16.916, "c": 11.926}, "sites": [["Fr", "4c", 0, 0.259, 0.25], ["Zn", "4c", 0, 0.5407, 0.25], ["Am", "4a", 0, 0, 0], ["Te", "4c", 0, 0.9456, 0.25], ["Te", "8f", 0, 0.3772, 0.5614]], "relaxed_in": "r²SCAN+rVV10", "starting_structure": "a guess, made by putting other elements into another crystal's structure, with its cell estimated from like compounds, by learned potentials and a fit to DFT's volumes"}, "values": {"sites": {"Fr": {"Vzz_1e21_V_per_m2": 9.54, "asymmetry": 0.56}, "Zn": {"Vzz_1e21_V_per_m2": -2.65, "asymmetry": 0.31, "Vzz_axis": "along c", "isotope": "67Zn", "quadrupole_coupling_size_MHz": 7.83, "highest_NQR_line_MHz": 2.31}, "Am": {"Vzz_1e21_V_per_m2": null}, "Te1": {"Vzz_1e21_V_per_m2": -19.1, "asymmetry": 0.93}, "Te2": {"Vzz_1e21_V_per_m2": 19.9, "asymmetry": 0.0}}}, "ground_state": {"method": "r²SCAN+rVV10", "program": "dft", "energy_above_hull_meV_per_atom": 2, "magnetic_order": "antiferromagnetic", "kind_of_order_is_decided_in_this_method": false}, "notes_on_the_results": {"notes": ["In 10²¹ V/m², Vzz comes out as −1.96 (asymmetry 0.44) at Am. That isn't given as a value, since the f shell may be partly filled, and this calculation can't be relied on for which of its orbitals are filled.", "At Fr, Te1 and Te2, a coarser mesh of k-points may change the gradient by up to a quarter, or by 0.04 × 10²¹ V/m² where it is small.", "Where the asymmetry is near 1, Vzz's sign and axis say little.", "The remaining notes are on the crystal's structure and ground state.", "The magnetic order is undecided, since the lowest states are too close to rank with confidence.", "Spin–orbit coupling takes the ground state's density of states at the Fermi level from 0.41 to 0.51 per eV per atom."]}, "run_times": {"this_property": ["r²SCAN+rVV10 single point with electric field gradients, 2 runs (24 atoms, spin-polarised): 5.3 min (96 k-points) and 8.3 min (216 k-points) on 16 vCPUs (Intel Xeon)."]}}